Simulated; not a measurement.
{"formula": "Ba2CaBi2CuF14", "space_group": "C2/c", "property": "band gap", "method": {"name": "HSE06, without phonons or spin–orbit coupling, but for the values that name the coupling", "program": "dft", "known_error": "In our tests on 44 magnetic insulators of 3d metals, HSE06 missed the measured gap, mostly an edge of absorption, by 0.7 eV on average, and was usually too wide."}, "notes": ["Excitations within a partly filled d shell can absorb light far below this gap.", "That is with the moments along c, and is only an estimate, since a magnet's band edges may be other states in the two methods.", "Coordinates of k are in the reciprocal axes of the conventional cell.", "The remaining notes are on the crystal's structure and ground state.", "r²SCAN can choose the wrong magnetic order, or give one to a crystal that really has none."], "caution": "The crystal's structure or ground state is in some doubt; see the notes after the results.", "structure": {"cell": {"a": 14.01, "b": 5.422, "c": 16.521, "beta": 91.35}, "sites": [["Ba", "8f", 0.1876, 0.4164, 0.3824], ["Ca", "4e", 0, 0.9628, 0.25], ["Bi", "8f", 0.1, 0.4748, 0.1209], ["Cu", "4a", 0, 0, 0], ["F", "8f", 0.0204, 0.1176, 0.3888], ["F", "8f", 0.0349, 0.3628, 0.8281], ["F", "8f", 0.0713, 0.2912, 0.9847], ["F", "8f", 0.1164, 0.2594, 0.2382], ["F", "8f", 0.1452, 0.2217, 0.5308], ["F", "8f", 0.1508, 0.2211, 0.6969], ["F", "8f", 0.245, 0.1056, 0.8867]], "relaxed_in": "r²SCAN", "starting_structure": "a calculated one from the Alexandria database"}, "values": {"band_gap_eV": 4.61, "gap_type": "direct", "valence_top_at": "zone-boundary point k = (0.5, 0.5, 0)", "conduction_bottom_at": "zone-boundary point k = (0.5, 0.5, 0)", "least_direct_gap_eV": 4.61, "band_gap_with_spin_orbit_eV": 4.6, "sizes_of_the_largest_moments_within_atomic_spheres_μB": {"Cu": 0.82}}, "ground_state": {"method": "r²SCAN", "program": "dft", "energy_above_hull_meV_per_atom": 56, "band_gap_eV": 1.82, "band_gap_with_spin_orbit_eV": 1.81, "magnetic_order": "ferromagnetic", "kind_of_order_is_decided_in_this_method": false}, "notes_on_the_results": {"notes": ["Both edges belong to the minority spin.", "The gap with spin–orbit coupling is HSE06's, less the 0.01 eV that the coupling takes from the gap in r²SCAN on this structure.", "The remaining notes are on the crystal's structure and ground state.", "The magnetic order is undecided, since the lowest states are too close to rank with confidence."]}, "run_times": {"this_property": ["HSE06 single point with band energies (40 atoms, 12 k-points, bands at 3 k-points, spin-polarised): 51 s on 32 vCPUs (AMD EPYC)."]}}